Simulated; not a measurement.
{"material": "amorphous Si₅₈B₃₃Ti₉ oxide", "nominal_atomic_percent": {"B": 11.64, "O": 64.73, "Si": 20.46, "Ti": 3.17}, "how_its_cells_were_made": "The learned potential PET-MAD-S 1.6 cooled 6 melts of about 102 atoms (starting temperature 4200 to 4500 K) at 110 to 120 K/ps, with its pressure corrected to DFT's, to 45% of their starting temperature, and then to 300 K in a few ps. VASP, in r²SCAN+rVV10 without spin, then relaxed each glass's atoms and volume at 0 K. Springs kept the hot anions from pairing. So fast a quench leaves more disorder than a real glass has, and the composition may really crystallise or unmix.", "cell": "Number 3 of 6. One cell's values scatter about the glass's.", "atoms_in_the_cell": {"B": 12, "O": 66, "Si": 21, "Ti": 3}, "structure": {"method": "A learned potential's quench, last relaxed in r²SCAN+rVV10 by our DFT code.", "cubic_cell_side_angstrom": 11.219, "positions_angstrom": {"B": [[3.99, 1.38, 4.8], [9.9, 10.01, 4.5], [0.1, 8.26, 3.03], [1.4, 8.34, 9.85], [7.05, 4.76, 11.09], [6.11, 9.06, 10.21], [5.4, 11.13, 3.52], [2.33, 9.8, 6.26], [3.7, 8.2, 10.48], [0.71, 0.12, 4.88], [0.9, 4.21, 10.4], [10.24, 10.94, 8.49]], "O": [[8.92, 9.98, 5.46], [8.95, 7.15, 9.14], [10.8, 4.61, 10.31], [2.8, 1.93, 7.92], [6.69, 0.28, 3.77], [6.34, 3.85, 0.57], [3.89, 4.38, 8.04], [0.34, 7.76, 9.2], [4.69, 6.85, 7.13], [2.38, 6.11, 5.25], [9.9, 0.39, 7.34], [7.24, 7.4, 6.95], [4.85, 8.62, 9.89], [8.54, 1.35, 5.33], [8.16, 2.27, 2.88], [10.66, 7.05, 2.59], [3.96, 0.57, 5.87], [0.62, 9.05, 1.97], [2.7, 10.37, 7.47], [10.02, 8.63, 11.14], [0.97, 8.07, 4.12], [1.39, 4.01, 0.45], [10.99, 0.43, 9.37], [8.12, 6.66, 1.61], [10.7, 11.12, 4.37], [10.06, 8.98, 3.64], [9.81, 9.65, 8.68], [9.97, 2.25, 10.99], [2.1, 2.28, 2.36], [2.67, 7.85, 9.67], [9.39, 4.06, 4.28], [3.81, 2.73, 4.96], [1.36, 1.31, 4.65], [7.58, 8.75, 3.12], [5.63, 7.43, 2.11], [3.36, 7.47, 3.25], [4.4, 0.85, 3.6], [6.42, 2.68, 4.86], [1.23, 9.41, 10.69], [5.51, 9.38, 6.99], [8.25, 4.44, 10.5], [5.12, 9.83, 3.2], [6.39, 5.18, 8.23], [1.27, 3.95, 4.16], [6.7, 9.94, 9.37], [3.74, 2.78, 0.52], [11.06, 5.61, 5.6], [9.51, 4.12, 1.54], [1.37, 1.5, 11.12], [1.66, 3.9, 9.32], [5.09, 4.14, 3.15], [6.81, 8.62, 0.08], [7.3, 0.03, 7.2], [10.72, 11.07, 0.69], [1.64, 4.02, 6.73], [1.28, 10.36, 5.62], [4.9, 0.36, 8.29], [6.5, 6.05, 10.99], [10.8, 2.33, 2.93], [3.58, 8.15, 0.64], [8.7, 6.5, 4.62], [3.89, 5.65, 1.24], [8.84, 5.06, 6.78], [5.26, 4.77, 5.79], [2.92, 8.67, 5.72], [5.69, 7.84, 4.83]], "Si": [[1.29, 4.93, 5.45], [5.03, 5.26, 7.32], [8.66, 0.11, 6.35], [11.05, 1.03, 10.86], [6.09, 10.52, 7.97], [6.87, 7.21, 0.84], [10.03, 8.28, 9.54], [2.15, 2.6, 0.79], [0.02, 9.53, 0.58], [9.51, 5.3, 5.32], [7.45, 1.65, 4.19], [5.14, 3.63, 4.68], [1.06, 2.48, 3.56], [9.47, 3.23, 2.9], [3.53, 0.56, 7.45], [3.95, 7.14, 1.82], [5.75, 7.88, 6.46], [9.64, 3.84, 11.17], [2.5, 3.54, 7.99], [2.39, 7.6, 4.59], [6.06, 8.54, 3.44]], "Ti": [[4.74, 4.03, 1.38], [7.95, 6.11, 7.96], [8.98, 7.41, 3.09]]}}, "density": {"method": "The volume that VASP's r²SCAN+rVV10 gave after the learned potential's quench.", "known_error": "It was 4% from the measured density (root mean square) in 45 oxide glasses and dense films.", "g_per_cm3": 2.26}, "thermal_conductivity": {"method": "Calculated by the harmonic theory of Allen and Feldman, in r²SCAN+rVV10 without spin, by our plane-wave PAW DFT code. That relaxed the cell's atoms again at its volume, to 0.003 eV/Å, and found its force constants by perturbation theory, at 500 eV and Γ. They were interpolated to 4×4×4 wavevectors, with the long-ranged forces of the Born charges. A mode's diffusivity sums its couplings to the others by the heat flux, and we gave that sum's delta function a Gaussian's standard deviation of 1.6 meV, which is four spacings of the lower half of the modes. The modes have Bose–Einstein statistics, and the structure is frozen at every temperature. Anharmonicity, the long free paths of sound waves, any electrons' heat and a film's interfaces are left out.", "known_error": "It usually reads low, and it failed its check on films. For about 55 bulk oxide glasses at room temperature, it gave a median 0.8 of the measured value, and 0.65 to 1.1 for eight in ten. About a quarter of those were measured as diffusivities, which we multiplied by our own heat capacities. For 19 oxide and nitride films the median was 0.8 too, but that range was 0.5 to 1.6, and it predicted the changes between one laboratory's films no better than assuming none. In–Zn and In–Ga–Zn oxides read 0.45 to 0.75, and no oxide of Hf or Zr could be checked. Other temperatures are nearly unchecked, and the cold values can be much lower still, as Si₃N₄'s was at 100 K.", "at_300_k_w_per_m_k": 0.739, "along_x_y_and_z_at_300_k_w_per_m_k": [0.786, 0.722, 0.708], "by_temperature_w_per_m_k": {"100 K": 0.375, "150 K": 0.513, "200 K": 0.61, "250 K": 0.682, "300 K": 0.739, "400 K": 0.82, "500 K": 0.874, "600 K": 0.912}}, "dielectric_response": {"method": "Perturbation theory in r²SCAN+rVV10 by our DFT code, on a shifted 2×2×2 mesh, with the ions' part from the harmonic modes at Γ. One soft mode can dominate that part in a cell.", "known_error": "These weren't themselves checked against measurements. In 356 oxide cells both constants were a median 2% above those of a method in VASP, whose static constant erred by about 25% against measured oxides. That one was 1.6 to 1.8 times too high for five of nine films with much La or Zr, and only 0.4 to 0.6 of the four highest measured constants, those of Nb₂O₅, SrTa₂O₆, LaLuO₃ and a bismuth borate.", "electronic_dielectric_constant": 2.32, "static_dielectric_constant": 4.18, "mean_born_charges_e": {"B": 2.3, "O": -1.65, "Si": 3.34, "Ti": 3.63}}, "run_times": ["r²SCAN+rVV10 relaxation, perturbation theory with a field and Allen–Feldman sums in our DFT code (102 atoms): 421 s on 16 vCPUs (AMD EPYC)."]}